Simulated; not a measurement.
{"fragment": "CHC", "formula": "C2H", "face": "δ-Ni₂Si(100)", "about": "Part of a network of reactions for the thermal atomic layer deposition of Ni2Si on itself. The slab was cut from the crystal at rev-vdW-DF2's lattice (a = 5.016, b = 3.715, c = 7.040 Å), and is 6.9 Å thick, with its lowest 44% of atoms held and Ni outermost. In rev-vdW-DF2 it had the lowest surface energy, by only 1 to 3%, of 57 endings of 9 low-index faces that aren't polar, each in its smallest cell, at chemical potentials midway between those of the film's equilibria with its two neighbouring solids. In rev-vdW-DF2's tests of this slab with Cl, CO and an adatom, a finer k-mesh than the energies' moved an energy of adsorption by up to 0.007 eV (0.5%), a wider cell (where the site was the same) by 0.009 eV (0.7%), and more held layers by 0.07 eV (5.0%), where the percentages are of those energies' mean size. The film is taken to be this form of the crystal, though it may grow in another, or be amorphous.", "method": "Plane-wave PAW DFT. rev-vdW-DF2 made the structures and vibrations, from starts that learned potentials proposed, and r²SCAN+rVV10, optB88-vdW and RPBE are single points on those structures. optB88-vdW is close kin to rev-vdW-DF2, so their agreement shows little, and RPBE has no dispersion, so it binds large fragments too weakly. A star marks what is adsorbed. Each fragment is alone in its cell on a clean face, where a film that grows is crowded and rough. Energies are electronic, with no zero-point energy unless they say so. The slab is Ni48Si24, with its lowest 32 atoms held, in a cell of 1.05 nm² by 22.5 Å, with a dipole correction. Its k-mesh is 2×2 shifted for structures and 3×3 for energies, which are extrapolated from a Gaussian smearing of 0.2 eV. Each energy had a search for lower electronic states. rev-vdW-DF2's also tested for a magnet, and the other methods have spin only where it found one. Free molecules and solids were relaxed in rev-vdW-DF2 too, in cells and meshes of their own, and each method has one cutoff for them and the slab. Atoms count as bonded within 1.22 times the sum of their covalent radii plus 0.1 Å, and hollows of different stacking aren't told apart. Wavenumbers are with the slab held still, so by the reduced mass the stretch of a bond to one of its atoms is too low, by up to about half where that atom is much the lighter.", "search": "The learned potential PET-MAD relaxed 40 starts, which were made by docking it at random sites. It then tried 16 changes to the lowest. Another learned potential relaxed 96 more starts. DFT relaxed 5 of the proposed structures.", "known_errors": ["Against 9 binding energies of H, O and small molecules on Ru, Rh and Ir, derived from measurements, the mean absolute error was 0.33 eV (29% of the mean size) in rev-vdW-DF2, 0.49 (43%) in r²SCAN+rVV10, 0.33 (29%) in optB88-vdW and 0.29 (25%) in RPBE. In rev-vdW-DF2, all of them were too strong. RPBE's error is mostly that of NH₃ and two alkanes, which it binds too weakly or not at all. In rev-vdW-DF2, 7 differences between them of over 0.2 eV (0.61 on average) were 25% off, and 100% had the right sign. So rev-vdW-DF2 missed our pass mark (0.2 eV and 25%, with differences under 50% off and 85% right in sign). Trends between faces are barely tested. No measured case had a halogen, a precursor or a large ligand, or was on Mo or a compound.", "A random 75 early fragments were searched again, about three times as hard and from another seed. In rev-vdW-DF2 that found a state over 0.1 eV lower (3% of a mean formation energy) in 6 of them, by at most 0.8 eV. The larger ones among them had had about 50 to 65 starts on PET-MAD, where later ones have 112."], "formation_energy_eV": {"reaction": "2 CH4(g) → CHC* + 3.5 H2(g)", "rev-vdW-DF2": 3.24, "r²SCAN+rVV10": 3.48, "optB88-vdW": 3.25, "RPBE": 3.79, "range": "0.55 eV, 16% of their mean size (0.24 eV without RPBE)", "signs": "agree"}, "in_rev-vdW-DF2": {"bonded": "C to 2 Ni; C to 1 Ni", "bonds_to_the_slab_Å": {"C1–Ni(s)": [1.83, 2.28], "C2–Ni(s)": [1.94]}, "own_bonds_Å": {"C1–C2": 1.28, "C2–H3": 1.08}, "bader_charge_e": -0.49, "bader_charges_e": {"C1": -0.36, "C2": -0.26, "H3": 0.13}, "work_function_eV": {"clean": 4.95, "with_it": 4.88}, "d_band_centre_of_the_bonded_atoms_when_clean_eV": -1.33, "largest_move_of_a_slab_atom_Å": 0.31, "wavenumbers_cm-1": "86 225 284 383 415 580 741 1645 3192", "poses_and_their_eV_above_it_on_the_structures_mesh": [["C to 2 Ni; C to 1 Ni", 0.0], ["C to 3 Ni and 1 Si; C to 1 Ni and 1 Si", 0.06], ["C to 3 Ni; C to 1 Ni and 1 Si", 0.16], ["C to 2 Ni and 1 Si; C to 2 Ni", 0.18], ["C to 3 Ni and 1 Si; C to 2 Ni and 1 Si", 0.28]], "structure_Å": "C1 0.00 0.00 1.19; C2 0.68 -0.91 1.80; H3 0.82 -1.40 2.75; Ni(s) 1.53 -1.29 0.09; Ni(s) -0.95 1.08 0.06"}, "run_times": ["a search for a fragment's poses with the learned potential PET-MAD (75 atoms): 108 s on 16 vCPUs (AMD EPYC).", "relaxations with a learned potential, and not DFT (75 atoms): 13 s on one shared H100.", "rev-vdW-DF2 relaxation of a slab, 6 runs (72 to 75 atoms): 23 to 91 s each on 16 vCPUs (AMD EPYC).", "rev-vdW-DF2 single point on a slab, with a search for lower electronic states, 4 runs (72 to 75 atoms): 21 to 368 s each on 16 vCPUs (AMD EPYC).", "r²SCAN+rVV10 single point on a slab, with a search for lower electronic states, 2 runs (72 to 75 atoms): 89 to 197 s each on 16 vCPUs (AMD EPYC).", "optB88-vdW single point on a slab, with a search for lower electronic states, 2 runs (72 to 75 atoms): 32 to 46 s each on 16 vCPUs (AMD EPYC).", "RPBE single point on a slab, with a search for lower electronic states, 2 runs (72 to 75 atoms): 26 to 33 s each on 16 vCPUs (AMD EPYC).", "rev-vdW-DF2 force constants of an adsorbate by finite differences in the DFT code (75 atoms): 277 s on 16 vCPUs (AMD EPYC)."]}